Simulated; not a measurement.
{"formula": "GaTe", "space_group": "R3m", "property": "lattice thermal conductivity", "of": {"temperature_K": 600}, "method": {"name": "the phonons' Boltzmann equation with three-phonon, four-phonon and isotope scattering, and wave-like tunnelling between branches, on forces from r²SCAN+rVV10", "program": "The DFT code, phono3py 4.13 and FourPhonon 1.3, with our own scripts for the force constants", "known_error": "In our test of r²SCAN+rVV10 near 300 K on 14 crystals of layers or chains, and none of molecules, it was typically a factor of 1.4 from the measured value, and mostly too high."}, "notes": ["The conductivity is a mean over directions, for the perfect lattice as it is at 0 K, whether or not that survives to this temperature.", "The force constants were fitted to the forces in 150 randomly displaced supercells, with Born charges found by perturbation theory with r²SCAN.", "Across weak bonds the value is the least sure: in three layered crystals, other random supercells moved it by 11 to 24%, and the ratio of the best direction to the worst by up to 37%.", "The strongest bonds set the cubic forces' share, which says little of a loosely held atom.", "The carriers' medians are weighted by the heat that each mode carries, and that of the free path needn't be the product of the other two. These medians follow whichever modes still carry the heat, so more scattering can raise them.", "The carriers' speed along a direction is only its part that way, and the figures that name no direction are of the mean.", "Branches are counted from the lowest at each wavevector.", "The phonons' mesh has 3,969 wavevectors, and a listed mode's share of the heat is that of all its equivalent wavevectors together. The modes nearest Γ also stand for the longer waves that the mesh misses, so their shares, and those of the lowest frequencies, depend on the mesh. The four-phonon rates are sampled at random, so the lifetime and share of a mode that is scattered mostly that way can be far off.", "Tunnelling between branches is in the conductivity, and is left out of the shares of the heat and of the medians.", "The grains' walls are taken to scatter every phonon. The values by axis within one grain have the bulk crystal's tunnelling.", "An element's sites are numbered in the order in which the structure lists them.", "Wavevectors q are in the reciprocal axes of the conventional cell.", "The values leave out spin–orbit coupling.", "The remaining notes are on the crystal's structure and ground state.", "Without spin–orbit coupling, a narrow gap in r²SCAN+rVV10 of a compound of Sb, Te, Hg or Tl can be too wide as well as too narrow."], "values": {"conductivity_W_per_m_K": 5.3, "conductivity_by_axis_W_per_m_K": {"a": 7.5, "b": 7.5, "c": 0.72}, "isotopically_pure_conductivity_W_per_m_K": 5.4, "conductivity_in_100_nm_grains_W_per_m_K": 3.3, "conductivity_by_axis_within_one_100_nm_grain_W_per_m_K": {"a": 4.7, "b": 4.7, "c": 0.44}, "frequency_below_which_heat_is_carried_in_100_nm_grains_cm-1": {"50%": 50, "90%": 80}, "percent_of_heat_by_the_lowest_three_branches_in_100_nm_grains": 71, "lattice_thermal_diffusivity_mm2_per_s": 3.9, "isochoric_heat_capacity_MJ_per_m3_K": 1.35, "heat_carriers": {"median_free_path_nm": 46, "median_speed_km_per_s": 1.8, "median_lifetime_ps": 22, "percent_of_heat_capacity_that_carries_half_the_heat": 2.5}, "heat_carriers_along_the_best_direction": {"median_speed_km_per_s": 1.6, "median_lifetime_ps": 21, "percent_of_heat_capacity_that_carries_half_the_heat": 1.7}, "heat_carriers_along_the_worst_direction": {"median_speed_km_per_s": 0.91, "median_lifetime_ps": 41, "percent_of_heat_capacity_that_carries_half_the_heat": 0.23}, "frequency_below_which_heat_is_carried_cm-1": {"50%": 43, "90%": 75}, "percent_of_heat_by_frequency_cm-1": {"0 to 10": 2, "10 to 20": 18, "20 to 30": 10, "30 to 40": 14, "40 to 50": 19, "50 to 60": 12, "60 to 70": 9, "70 to 80": 8, "80 to 90": 3, "over 90": 3}, "percent_of_heat_by_branch": {"1": 16, "2": 28, "3": 35, "4": 10, "5": 9, "6": 1, "7 to 12": 1}, "modes_that_carry_the_most_heat": [{"branch": 3, "at": "q = (1/21, 0, 0)", "equivalent_wavevectors": 6, "frequency_cm-1": 18, "speed_km_per_s": 3.9, "lifetime_ps": 190, "percent_of_heat": 5.6}, {"branch": 3, "at": "q = (0, 1/21, 1/3)", "equivalent_wavevectors": 6, "frequency_cm-1": 18, "speed_km_per_s": 3.5, "lifetime_ps": 140, "percent_of_heat": 2.9}, {"branch": 3, "at": "q = (1/21, 1/21, 1/3)", "equivalent_wavevectors": 12, "frequency_cm-1": 30, "speed_km_per_s": 3.4, "lifetime_ps": 51, "percent_of_heat": 1.7}, {"branch": 3, "at": "q = (1/21, 0, 1/3)", "equivalent_wavevectors": 6, "frequency_cm-1": 20, "speed_km_per_s": 3.6, "lifetime_ps": 67, "percent_of_heat": 1.5}, {"branch": 2, "at": "q = (1/21, 0, 0)", "equivalent_wavevectors": 6, "frequency_cm-1": 10, "speed_km_per_s": 2.2, "lifetime_ps": 140, "percent_of_heat": 1.3}, {"branch": 3, "at": "q = (1/21, 1/21, 0)", "equivalent_wavevectors": 6, "frequency_cm-1": 29, "speed_km_per_s": 3.5, "lifetime_ps": 70, "percent_of_heat": 1.3}, {"branch": 3, "at": "q = (2/21, 1/21, 0)", "equivalent_wavevectors": 12, "frequency_cm-1": 43, "speed_km_per_s": 3.1, "lifetime_ps": 49, "percent_of_heat": 1.2}, {"branch": 2, "at": "q = (1/21, 1/21, 1/3)", "equivalent_wavevectors": 12, "frequency_cm-1": 19, "speed_km_per_s": 2.3, "lifetime_ps": 69, "percent_of_heat": 1.0}], "heat_capacity_weighted_anharmonic_linewidth_percent_of_frequency": 1.7, "cubic_forces_at_classical_thermal_displacements_percent_of_harmonic": 26, "four_phonon_percent_of_heat_carrying_phonons_scattering": 21, "tunnelling_percent_of_conductivity": 1}, "structure": {"cell": {"a": 4.071, "c": 25.381}, "sites": [["Ga", "3a", 0, 0, 0], ["Ga", "3a", 0, 0, 0.0956], ["Te", "3a", 0, 0, 0.2839], ["Te", "3a", 0, 0, 0.4785]], "relaxed_in": "r²SCAN+rVV10", "starting_structure": "a calculated one from the Alexandria database"}, "ground_state": {"method": "r²SCAN+rVV10", "program": "dft", "energy_above_hull_meV_per_atom": 0, "magnetic_order": "none"}, "notes_on_the_results": {"notes": ["The conductivity would be 36% higher without four-phonon scattering, and 12% lower in the relaxation-time approximation.", "Our own correction for the longest sound waves, which phono3py's mesh samples poorly, gives 6% of the conductivity.", "By the fitted force constants, the lowest optical mode at Γ is 47 cm⁻¹, moving the atoms mostly perpendicular to c, with 65% of its kinetic energy on Te (33% on Te2 and 32% on Te1) and 35% on Ga (18% on Ga1 and 17% on Ga2); and the lowest mode of the waves that double the cell, at q = (0, 0, 3/2), is 18 cm⁻¹, moving the atoms mostly perpendicular to c, with 64% of its kinetic energy on Te (33% on Te1 and 31% on Te2) and 36% on Ga (19% on Ga1 and 17% on Ga2). Under 40 cm⁻¹ the fit can be off by tens of cm⁻¹, and can hide a weak instability.", "A separate calculation of its harmonic spectrum, by frozen waves, found no imaginary mode at its own wavevectors."]}, "run_times": {"this_property": ["Drawing of randomly displaced supercells: 1 s on 4 vCPUs (Intel Xeon).", "r²SCAN+rVV10 single point, 66 runs: from 7 s (28 atoms, 8 k-points) to 29 s (32 atoms, 24 k-points) on 16 vCPUs, summing to 13 min.", "r²SCAN+rVV10 single point, 88 runs: from 11 s (16 atoms, 2×2×2 k-mesh) to 42 s (24 atoms, 9 k-points) on 4 vCPUs (AMD EPYC), summing to 34 min.", "r²SCAN DFPT permittivity and Born charges with their ground state (4 atoms, 242 k-points, 512-point k-mesh for the density and further k-points of its own for the field's response): 96 s on 4 vCPUs (AMD EPYC).", "phono3py and FourPhonon, phonon Boltzmann transport with three-phonon scattering and randomly sampled four-phonon processes, after a fit of force constants to given forces (4 atoms, 3,969 three-phonon q-points): 5.0 min on 16 vCPUs (AMD EPYC).", "Together these used 7.2 vCPU-hours."]}}